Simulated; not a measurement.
{"material": "amorphous Ga₂Ge₂O₇ on monolayer WSe₂", "family": "amorphous insulators on monolayer channels", "design": {"channel": "WSe2", "host": "Ga", "guest": "Ge", "share": 0.5, "nitrogen": 0}, "what": "one cell of amorphous Ga₂Ge₂O₇", "formula": "Ga22Ge22O77", "method": "Quenched from the melt with the learned potential PET-MAD, which also gave the vibrations, and relaxed with its cell in r²SCAN (our DFT code). The gap with vibrations is from one snapshot, so its difference from the gap at rest is noisy. A gap is at Γ. It passes over one filled level for every 20 anions, and up to as many empty ones that are spread over fewer than ten atoms. The optical permittivity is from r²SCAN in VASP.", "check_against_measurements": {"summary": "This method failed its check, against 20 barriers for holes by photoemission on MoS₂ and WS₂ of one or more layers. A change of insulator was 1.31 eV off (root mean square), where 0.5 was allowed and predicting no change gives 1.28. The values were 1.0 eV off, and the worst, one each of TiO₂ and ZnO, 2.5 eV. Three changes of channel on silica were 0.95 eV off, against 0.57. Six conduction edges by internal photoemission were from 0.4 eV too low to 1.4 eV too high. These figures are from before hydrogen was tethered to the anions in the melt. The channel's gap, which the barrier for electrons subtracts, is unchecked, as are the density, the permittivity and the bonds.", "properties": {}}, "caveats": ["By our own rule, a cell is partly crystallised if its cations' strongest Bragg peak is over half a perfect crystal's. Glassy ones have 0.15 to 0.4 of it, and some lie between.", "The hybrid's gaps of these glasses can miss those of real films by about 2 eV either way. Silica's is 9.9 eV against a measured 8.9 (Afanas'ev and Stesmans, 2000)."], "quench_ps": 15.0, "partly_crystallised": false, "density_g_cm3": 3.955, "optical_permittivity_zz": 2.691, "gap_ev": {"r2scan": 3.129, "hse06": 4.31, "dielectric_dependent_pbe0": 6.319, "dielectric_dependent_pbe0_with_vibrations": 6.045}, "cations": {"Ga": {"anions_around": 4.364, "median_bond_angstrom": 1.874}, "Ge": {"anions_around": 4.136, "median_bond_angstrom": 1.759}}, "largest_force_left_ev_angstrom": 0.048, "structure_from_learned_potential": {"lattice_angstrom": [[12.262, 0.0, 0.0], [0.0, 12.262, 0.0], [0.0, 0.0, 12.262]], "sites_fractional": [["O", 0.7888, 0.6558, 0.16], ["O", 0.1256, 0.5922, 0.707], ["O", 0.9838, 0.4112, 0.9744], ["Ge", 0.9059, 0.5919, 0.2409], ["Ge", 0.8975, 0.3322, 0.5155], ["Ge", 0.5691, 0.9776, 0.7513], ["Ga", 0.2651, 0.551, 0.9419], ["O", 0.3805, 0.37, 0.4759], ["O", 0.7856, 0.5425, 0.9682], ["O", 0.643, 0.7221, 0.9653], ["Ge", 0.7664, 0.6771, 0.0121], ["Ga", 0.2084, 0.7129, 0.7282], ["O", 0.6768, 0.896, 0.7061], ["Ge", 0.0504, 0.0394, 0.0293], ["O", 0.229, 0.4129, 0.6462], ["O", 0.7162, 0.093, 0.0996], ["Ga", 0.347, 0.9257, 0.7656], ["O", 0.3943, 0.4001, 0.1164], ["Ga", 0.107, 0.6529, 0.4083], ["O", 0.3079, 0.9455, 0.4631], ["O", 0.155, 0.2246, 0.7584], ["Ga", 0.4571, 0.1887, 0.8418], ["Ga", 0.6659, 0.7571, 0.4415], ["O", 0.184, 0.0743, 0.0469], ["Ga", 0.1299, 0.6838, 0.139], ["O", 0.9483, 0.5843, 0.6155], ["Ga", 0.2732, 0.8121, 0.5149], ["O", 0.2609, 0.6767, 0.8657], ["O", 0.1501, 0.5613, 0.0493], ["O", 0.3992, 0.2796, 0.7301], ["O", 0.443, 0.9728, 0.6492], ["O", 0.5705, 0.1225, 0.7366], ["Ga", 0.083, 0.4901, 0.6052], ["O", 0.4046, 0.0411, 0.103], ["O", 0.0275, 0.3654, 0.5533], ["O", 0.9621, 0.6246, 0.8671], ["O", 0.8787, 0.0525, 0.4318], ["Ga", 0.3161, 0.0765, 0.9863], ["O", 0.4387, 0.8286, 0.0183], ["O", 0.539, 0.539, 0.4096], ["O", 0.0196, 0.01, 0.8919], ["O", 0.5461, 0.7441, 0.5301], ["Ga", 0.3096, 0.7752, 0.9704], ["Ge", 0.8083, 0.6166, 0.6005], ["Ge", 0.0696, 0.4396, 0.0828], ["Ge", 0.2971, 0.4718, 0.5347], ["O", 0.3925, 0.5973, 0.004], ["Ge", 0.4504, 0.9144, 0.1362], ["O", 0.6431, 0.3359, 0.3366], ["O", 0.7966, 0.423, 0.5638], ["O", 0.6884, 0.0843, 0.5543], ["O", 0.3076, 0.8007, 0.6645], ["Ge", 0.7623, 0.4178, 0.7069], ["O", 0.9937, 0.4883, 0.1928], ["Ge", 0.9271, 0.0883, 0.5624], ["Ga", 0.5772, 0.8533, 0.9514], ["Ge", 0.9031, 0.5004, 0.8977], ["O", 0.0799, 0.7965, 0.7537], ["O", 0.7903, 0.1904, 0.9344], ["O", 0.6908, 0.3035, 0.7382], ["O", 0.3831, 0.5774, 0.5768], ["O", 0.2525, 0.7599, 0.1083], ["O", 0.864, 0.2138, 0.5925], ["Ge", 0.7947, 0.881, 0.6343], ["Ga", 0.8393, 0.1947, 0.0767], ["O", 0.9668, 0.1275, 0.0993], ["O", 0.6624, 0.0119, 0.3234], ["O", 0.8069, 0.3125, 0.1603], ["O", 0.7595, 0.6473, 0.476], ["O", 0.5549, 0.2026, 0.9519], ["O", 0.7238, 0.5584, 0.7026], ["Ge", 0.6689, 0.1221, 0.9607], ["O", 0.1737, 0.5251, 0.4764], ["O", 0.8768, 0.3127, 0.377], ["O", 0.4942, 0.8698, 0.8157], ["Ge", 0.4654, 0.6428, 0.4767], ["Ga", 0.2921, 0.3329, 0.0347], ["O", 0.3936, 0.6041, 0.233], ["O", 0.8467, 0.7509, 0.6676], ["Ga", 0.9892, 0.6783, 0.7331], ["O", 0.8556, 0.7892, 0.9933], ["O", 0.0399, 0.9051, 0.0897], ["O", 0.8958, 0.9791, 0.6516], ["O", 0.2514, 0.8879, 0.8863], ["O", 0.335, 0.2236, 0.9478], ["Ga", 0.1136, 0.9247, 0.8226], ["Ga", 0.4186, 0.2556, 0.5765], ["O", 0.637, 0.9907, 0.8989], ["Ge", 0.1694, 0.1243, 0.6616], ["Ga", 0.5521, 0.3932, 0.4369], ["Ga", 0.6511, 0.2063, 0.6316], ["Ga", 0.6619, 0.6034, 0.2449], ["O", 0.8324, 0.8944, 0.2043], ["O", 0.8816, 0.4176, 0.7846], ["O", 0.7845, 0.5081, 0.2891], ["Ge", 0.328, 0.7258, 0.2587], ["Ga", 0.7068, 0.9713, 0.1872], ["O", 0.3533, 0.7163, 0.4122], ["O", 0.6244, 0.731, 0.3048], ["Ge", 0.4463, 0.531, 0.1195], ["O", 0.2553, 0.4128, 0.8971], ["O", 0.1382, 0.7549, 0.5085], ["O", 0.9668, 0.627, 0.3655], ["O", 0.5639, 0.3136, 0.5628], ["O", 0.4681, 0.1393, 0.4892], ["Ga", 0.2604, 0.328, 0.772], ["Ge", 0.774, 0.3596, 0.2872], ["O", 0.383, 0.0539, 0.8496], ["O", 0.3957, 0.8521, 0.2516], ["O", 0.9853, 0.7091, 0.1614], ["Ge", 0.3827, 0.0385, 0.5345], ["O", 0.1979, 0.9944, 0.7149], ["O", 0.5935, 0.9034, 0.1163], ["Ge", 0.7382, 0.0221, 0.4383], ["Ge", 0.92, 0.8349, 0.113], ["O", 0.1863, 0.6847, 0.2816], ["O", 0.7482, 0.8801, 0.4929], ["O", 0.1614, 0.3381, 0.107], ["O", 0.5859, 0.5341, 0.1404], ["O", 0.2892, 0.1472, 0.5834], ["O", 0.0665, 0.1067, 0.5644]]}, "structure_after_r2scan": {"lattice_angstrom": [[12.411, 0.266, -0.385], [0.266, 12.373, -0.081], [-0.385, -0.081, 11.947]], "sites_fractional": [["O", 0.7954, 0.6669, 0.1565], ["O", 0.119, 0.5996, 0.6996], ["O", 0.9961, 0.4123, 0.9743], ["Ge", 0.9158, 0.6014, 0.2376], ["Ge", 0.8907, 0.3245, 0.5197], ["Ge", 0.5623, 0.9775, 0.7554], ["Ga", 0.2549, 0.5552, 0.9284], ["O", 0.3462, 0.3629, 0.4723], ["O", 0.7969, 0.5484, 0.9638], ["O", 0.6454, 0.7226, 0.9577], ["Ge", 0.7731, 0.6835, 0.0034], ["Ga", 0.2003, 0.7196, 0.7009], ["O", 0.672, 0.8974, 0.713], ["Ge", 0.0561, 0.0365, 0.0275], ["O", 0.217, 0.4199, 0.652], ["O", 0.7203, 0.0999, 0.1053], ["Ga", 0.3477, 0.9224, 0.7701], ["O", 0.4116, 0.4041, 0.1066], ["Ga", 0.1143, 0.6591, 0.4093], ["O", 0.3067, 0.942, 0.4557], ["O", 0.1552, 0.2213, 0.7559], ["Ga", 0.4489, 0.187, 0.8433], ["Ga", 0.6507, 0.7512, 0.4442], ["O", 0.1875, 0.071, 0.0495], ["Ga", 0.1337, 0.6943, 0.1351], ["O", 0.9345, 0.5795, 0.6249], ["Ga", 0.2914, 0.812, 0.5155], ["O", 0.2479, 0.681, 0.8546], ["O", 0.1532, 0.5681, 0.0471], ["O", 0.393, 0.2764, 0.7235], ["O", 0.4381, 0.9732, 0.6504], ["O", 0.5657, 0.1222, 0.7417], ["Ga", 0.0721, 0.4919, 0.6035], ["O", 0.4072, 0.0358, 0.1103], ["O", 0.0114, 0.3654, 0.5759], ["O", 0.9696, 0.622, 0.8709], ["O", 0.8614, 0.0421, 0.4327], ["Ga", 0.3158, 0.0766, 0.9897], ["O", 0.4433, 0.8199, 0.0237], ["O", 0.5436, 0.5249, 0.4319], ["O", 0.0241, 0.0105, 0.8848], ["O", 0.5463, 0.7294, 0.5432], ["Ga", 0.3169, 0.7631, 0.9691], ["Ge", 0.7994, 0.6249, 0.6109], ["Ge", 0.0833, 0.4485, 0.0867], ["Ge", 0.2829, 0.4687, 0.5377], ["O", 0.3836, 0.6026, 0.9983], ["Ge", 0.4559, 0.9087, 0.1428], ["O", 0.6692, 0.3475, 0.329], ["O", 0.7696, 0.4044, 0.5535], ["O", 0.685, 0.082, 0.5628], ["O", 0.3157, 0.7993, 0.6704], ["Ge", 0.7534, 0.4168, 0.707], ["O", 0.0076, 0.4975, 0.1964], ["Ge", 0.9172, 0.08, 0.5656], ["Ga", 0.5752, 0.8535, 0.9575], ["Ge", 0.9107, 0.5011, 0.895], ["O", 0.0747, 0.8023, 0.7437], ["O", 0.7836, 0.1782, 0.9269], ["O", 0.6832, 0.3093, 0.7433], ["O", 0.3727, 0.5704, 0.582], ["O", 0.2572, 0.7616, 0.1103], ["O", 0.8581, 0.2088, 0.5937], ["Ge", 0.7857, 0.8843, 0.6418], ["Ga", 0.8433, 0.1903, 0.0714], ["O", 0.9715, 0.1224, 0.099], ["O", 0.65, 0.011, 0.3185], ["O", 0.8209, 0.3171, 0.1464], ["O", 0.7552, 0.6462, 0.4766], ["O", 0.5511, 0.2073, 0.956], ["O", 0.7149, 0.5569, 0.6988], ["Ge", 0.6641, 0.1227, 0.9622], ["O", 0.1573, 0.5232, 0.4736], ["O", 0.8929, 0.3137, 0.3754], ["O", 0.4949, 0.869, 0.8178], ["Ge", 0.4653, 0.6262, 0.4929], ["Ga", 0.3003, 0.3387, 0.0358], ["O", 0.3987, 0.6021, 0.2334], ["O", 0.8394, 0.7533, 0.6801], ["Ga", 0.991, 0.6816, 0.7382], ["O", 0.8531, 0.7958, 0.9837], ["O", 0.0435, 0.902, 0.0846], ["O", 0.8886, 0.9754, 0.6581], ["O", 0.2582, 0.8879, 0.8923], ["O", 0.3312, 0.2224, 0.9499], ["Ga", 0.1203, 0.923, 0.8206], ["Ga", 0.4155, 0.261, 0.5619], ["O", 0.6313, 0.9908, 0.9064], ["Ge", 0.165, 0.1192, 0.6576], ["Ga", 0.618, 0.3979, 0.4573], ["Ga", 0.6427, 0.2023, 0.6423], ["Ga", 0.6749, 0.6101, 0.232], ["O", 0.8399, 0.9024, 0.2003], ["O", 0.8782, 0.4152, 0.7818], ["O", 0.8018, 0.5135, 0.2794], ["Ge", 0.3337, 0.726, 0.2578], ["Ga", 0.7101, 0.9763, 0.1864], ["O", 0.3624, 0.7117, 0.4157], ["O", 0.6222, 0.729, 0.2987], ["Ge", 0.4511, 0.5354, 0.1153], ["O", 0.2526, 0.4139, 0.8953], ["O", 0.1611, 0.7478, 0.5236], ["O", 0.9714, 0.6473, 0.3663], ["O", 0.5618, 0.3043, 0.5523], ["O", 0.4562, 0.1347, 0.4883], ["Ga", 0.2554, 0.3243, 0.7682], ["Ge", 0.7937, 0.3665, 0.2758], ["O", 0.3826, 0.053, 0.8527], ["O", 0.4076, 0.8457, 0.2581], ["O", 0.9891, 0.7134, 0.1541], ["Ge", 0.3715, 0.0408, 0.5327], ["O", 0.1986, 0.9903, 0.7129], ["O", 0.5976, 0.9031, 0.1174], ["Ge", 0.7233, 0.0176, 0.442], ["Ge", 0.9234, 0.8414, 0.1073], ["O", 0.1916, 0.6929, 0.2844], ["O", 0.7319, 0.8768, 0.4965], ["O", 0.1802, 0.35, 0.1174], ["O", 0.5905, 0.5408, 0.1303], ["O", 0.2735, 0.1424, 0.5746], ["O", 0.0539, 0.0964, 0.5635]]}, "run_times": ["r²SCAN and HSE06 on the channel in our DFT code, 2 runs (3 to 12 atoms): 24 to 45 s each on 16 vCPUs (AMD EPYC, Intel Xeon).", "melt, quench and vibrations of the glass with PET-MAD, 6 runs (121 atoms): 2,580 to 3,208 s each on 4 vCPUs (AMD EPYC).", "r²SCAN relaxation of the glass in our DFT code, 6 runs (121 atoms): 182 to 1,149 s each on 16 vCPUs (AMD EPYC, Intel Xeon).", "levels of the glass in our DFT code, once with HSE06 and twice with dielectric-dependent PBE0, 6 runs (121 atoms): 630 to 1,525 s each on 16 vCPUs (AMD EPYC, Intel Xeon).", "melt and quench of the film with PET-MAD, 16 runs (155 atoms): 2,557 to 3,363 s each on 4 vCPUs (AMD EPYC).", "relaxation of the sheet on the film with PET-MAD and D3, 16 runs (191 atoms): 334 to 988 s each on 4 vCPUs (AMD EPYC).", "r²SCAN+rVV10 relaxation of the stack in our DFT code, 16 runs (191 atoms): 135 to 217 s each on 16 vCPUs (AMD EPYC, Intel Xeon)."]}